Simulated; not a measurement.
{"formula": "Ni5SnO4(BO3)2", "space_group": "Pnma", "property": "Mössbauer parameters", "of": {"nucleus": "119Sn"}, "method": {"name": "r²SCAN", "program": "dft", "known_error": "In our tests its isomer shifts missed 27 measured ones by 0.12 mm/s on average, and its splittings were typically a quarter off, and too large for tin(II)."}, "notes": ["The parameters are for atoms at rest. Velocities are for the γ ray of 23.87 keV. They are calculated without the U, on the structure and in the magnetic order that r²SCAN+U gave. The splitting has the sign of eQVzz, for the excited level's tabulated quadrupole moment Q of −132 mb (Stone, IAEA, INDC(NDS)-0833, 2021).", "The hyperfine field rests on the calculated magnetic order, leaves out its orbital and dipolar parts, and isn't given as a value. At Sb in Pd₂MnSb it was 15% too large (Phys. Rev. C 13, OSTI 7362589).", "The isomer shift is against CaSnO₃ or SnO₂, from the density at the nucleus by a straight line that is fitted to the measured shifts of 27 sites. How well it ranks similar crystals hasn't been tested.", "Spin–orbit coupling is left out, which can move the gradients at and beside Sn. In our tests it moved some heavy elements' by next to nothing, and Bi's in Bi₂Se₃ by over half.", "The gradients are those of the magnetic state, whose order, uneven filling of the orbitals or slight distortion can give a site a gradient or an asymmetry that the structure's symmetry forbids.", "The remaining notes are on the crystal's structure and ground state.", "In our tests on oxides of divalent Mn or Ni, the gap in r²SCAN with a U was mostly too narrow, by up to 1.8 eV.", "r²SCAN+U can choose the wrong magnetic order, or give one to a crystal that really has none."], "structure": {"cell": {"a": 9.314, "b": 6.115, "c": 12.295}, "sites": [["Ni", "4a", 0, 0, 0], ["Ni", "4c", 0.0091, 0.25, 0.499], ["Ni", "4c", 0.2601, 0.25, 0.386], ["Ni", "8d", 0.0024, 0.5046, 0.7176], ["Sn", "4c", 0.2404, 0.25, 0.8837], ["B", "4c", 0.2272, 0.25, 0.1423], ["B", "4c", 0.2773, 0.25, 0.6365], ["O", "4c", 0.13, 0.25, 0.6411], ["O", "4c", 0.1505, 0.25, 0.0439], ["O", "4c", 0.1509, 0.25, 0.2377], ["O", "4c", 0.3531, 0.25, 0.5409], ["O", "4c", 0.3535, 0.25, 0.7347], ["O", "4c", 0.3752, 0.25, 0.1409], ["O", "8d", 0.1045, 0.0006, 0.8568], ["O", "8d", 0.1114, 0.51, 0.4221]], "relaxed_in": "r²SCAN+U (U = 2.4 eV on Ni)", "starting_structure": "a measured one from the Crystallography Open Database"}, "values": {"sites": {"Sn": {"isomer_shift_mm_per_s": 0.33, "quadrupole_splitting_mm_per_s": -1.18, "Vzz_1e21_V_per_m2": 13.7, "asymmetry": 0.49, "Vzz_axis": "at 86° to its shortest bond (to O)", "contact_hyperfine_field_T": null}}}, "ground_state": {"method": "r²SCAN+U", "program": "dft", "energy_above_hull_meV_per_atom": 0, "magnetic_order": "antiferromagnetic"}, "notes_on_the_results": {"notes": ["At Sn the calculation gives a contact hyperfine field of size 15.4 T.", "By Löwdin's projections, Sn's valence shell holds 0.86 s and 1.50 p electrons, of which the p orbital along the axis of Vzz holds 0.48 electrons, and the two across it 0.51 each on average. These counts move charge from anions to cations, so they compare only between sites with like neighbours, and to about 0.03 electron. In our tests an imbalance of under 0.2 electron followed the gradient poorly. In a few test crystals an s electron was worth about +3.6 mm/s of shift, and a p electron −0.4."]}, "run_times": {"this_property": ["r²SCAN single point, 2 runs (72 atoms, spin-polarised): 18 s (12 k-points) and 57 s (60 k-points) on 16 vCPUs (AMD EPYC).", "r²SCAN single point with electric field gradients (72 atoms, 60 k-points, spin-polarised): 3.5 min on 16 vCPUs (AMD EPYC).", "r²SCAN single point (72 atoms, 60 k-points, spin-polarised): 4.4 min on 16 vCPUs (AMD EPYC).", "Together these used 2.4 vCPU-hours."]}}